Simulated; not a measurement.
{"formula": "Cs3TlNp2O9", "space_group": "P-3m1", "property": "refractive index and optical absorption", "method": {"name": "r²SCAN with spin–orbit coupling, by independent particles, with the shift that would give HSE06's gap without the coupling, and without excitons, local fields or phonons", "program": "dft", "known_error": "In our tests it missed 15 measured gaps of compounds of Tl, Pb or Bi by 0.4 eV on average, mostly too low, and eight refractive indices were 4% too high."}, "notes": ["Each transition is smeared by 0.1 eV, which limits how well an onset is placed.", "The remaining notes are on the crystal's structure and ground state.", "The ground state's two gaps alone don't show whether spin–orbit coupling has inverted the bands.", "Where empty 5f levels set the gap, that in r²SCAN can be far narrower than a hybrid functional's, and we haven't tested it against measurement.", "With spin–orbit coupling a gap in r²SCAN is usually too narrow, unless the bands are inverted, so it needn't be nearer the real one than the gap without."], "caution": "Some of these results are doubtful; see the notes after them.", "structure": {"cell": {"a": 6.378, "c": 7.997}, "sites": [["Cs", "1a", 0, 0, 0], ["Cs", "2d", "1/3", "2/3", 0.3519], ["Tl", "1b", 0, 0, 0.5], ["Np", "2d", "1/3", "2/3", 0.8569], ["O", "3e", 0.5, 0, 0], ["O", "6i", 0.192, 0.808, 0.7163]], "relaxed_in": "r²SCAN", "starting_structure": "a calculated one from the Alexandria database"}, "values": {"refractive_index_at_long_wavelengths": 2.23, "electronic_permittivity": 4.95, "refractive_index_at_589_nm": 2.44, "refractive_index_at_589_nm_by_polarisation": {"across c": 2.41, "along c": 2.49}, "birefringence_at_long_wavelengths": 0.009, "birefringence_at_589_nm": 0.074, "abbe_number": null, "onset_of_direct_absorption_at_1_per_μm_eV": 2.13, "onset_above_band_gap_eV": 0.19, "onset_of_direct_absorption_at_10_per_μm_eV": 2.93, "direct_absorption_at_589_nm_per_μm": 0.78, "efficiency_of_an_ideal_solar_cell_0.5_μm_thick_by_direct_absorption_percent": 18.3}, "ground_state": {"method": "r²SCAN", "program": "dft", "energy_above_hull_meV_per_atom": 119, "magnetic_order": "none"}, "notes_on_the_results": {"notes": ["Every transition is moved up by 1.47 eV, which without the coupling would make the least direct gap 2.22 eV, as in HSE06. The coupling narrows r²SCAN's least direct gap by 0.27 eV, to 0.48 eV, which the shift makes 1.95 eV. It narrows r²SCAN's band gap by 0.27 eV, and the same change turns the 2.22 eV in HSE06 into 1.95 eV.", "The absorption at 589 nm is rough: near that height above the edge, a sum on this k-mesh without the coupling is up to 70% off the converged absorption. The absorption that is given below without the coupling is the converged one.", "The polarisations' onsets lie close together: their spread, from where one reaches 1 per μm to where all do, is 0.02 eV.", "Up to 9 eV, the mean ε₂, smoothed by 0.1 eV, has 7 peaks, of which the lowest in energy and the most prominent are 0.49 at 2.3 eV, 4.7 at 4.4 eV, 4.8 at 5.3 eV and 3.8 at 8.4 eV.", "Light of 589 nm lies above the direct gap, so the index there is the real part of a complex one, which we haven't tested and which can change fast with the wavelength. The mean index rises by 0.1193 from 656 to 486 nm, for an Abbe number of 12.1, which doesn't count, since the crystal absorbs at or near those wavelengths.", "Sunlight (AM1.5G) offers 15.8 mA/cm² above the band gap of 1.95 eV, of which a film 500 nm thick on a mirror, with no reflection at its front, absorbs 12.1. With only the radiative loss of a perfect absorber with that gap, a film's efficiency would be 18.3%. That is as uncertain as the absorption near the edge.", "Without the coupling, by the same functional and shift, absorption would reach 1 per μm at 2.80 eV, which is 0.58 eV above its band gap of 2.22 eV; the spread between polarisations would be 0.11 eV; the index at 589 nm would be 2.35; a film's efficiency would be 7.1%.", "With an empty 5f shell, the real absorption can begin far under HSE06's gap. UO₃'s begins about 1 eV under it (Wei et al., Chem. Sci. 16, 6744, 2025), and uranyl salts absorb from 2.5 eV (Skrodzki et al., Sci. Rep. 8, 11629, 2018), though our HSE06 gives UO₂F₂ a gap of 5.0 eV. The shift exceeds the unshifted direct gap with the coupling, so the strength of the absorption near the edge is uncertain. r²SCAN misplaces the f levels of Np, so the transitions from or to them are unreliable.", "HSE06's own gap with the coupling is 1.84 eV, where this spectrum takes 1.95."]}, "run_times": {"this_property": ["r²SCAN single point (15 atoms, 36 k-points): 15 s on 4 vCPUs (Intel Xeon).", "HSE06 single point (15 atoms, 72 k-points): 36 s on 16 vCPUs (AMD EPYC).", "r²SCAN+SOC single point with band energies (15 atoms, 72 k-points, with a search for the band edges over many further k-points): 2.5 min on 16 vCPUs (Intel Xeon).", "r²SCAN+SOC ground state and band symmetries (15 atoms, 4×4×4 k-mesh): 75 s on 16 vCPUs (Intel Xeon).", "r²SCAN+SOC single point with independent-particle optics (15 atoms, 144 k-points, 3,888-point k-mesh for the optics, 160 empty bands): 63 min on 32 vCPUs (Intel Xeon).", "r²SCAN single point with independent-particle optics (15 atoms, 144 k-points, 3,888-point k-mesh for the optics, 80 empty bands): 4.7 min on 16 vCPUs (Intel Xeon).", "r²SCAN single point with independent-particle optics (15 atoms, 144 k-points, 80 empty bands, k·p interpolation between the k-points): 23 min on 4 vCPUs (Intel Xeon).", "Together these used 38 vCPU-hours."]}}